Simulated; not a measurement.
{"formula": "TiIrZnAl", "space_group": "F-43m", "property": "piezoelectric response", "method": {"name": "r²SCAN, from the Berry phases and stresses of strained cells, the Born charges and the vibrations at Γ, at 0 K", "program": "dft", "known_error": "In our tests of r²SCAN on three crystals like wurtzite, d₃₃ was 2 to 20% from the measured one, and a soft crystal's coefficients, or those whose electrons' and atoms' parts largely cancel, can be much further off."}, "notes": ["The coefficients are the independent ones of one domain, in Voigt's notation, with x along a and y in the plane of a and b. e is for a held strain, and d for a free crystal. Both change sign in the inverted crystal.", "The values leave out spin–orbit coupling.", "The remaining notes are on the crystal's structure and ground state.", "In an intermetallic compound, boride, carbide or silicide of a transition metal, the gap in r²SCAN can be too wide as well as too narrow."], "values": {"largest_longitudinal_e_C_per_m2": 0.65, "largest_longitudinal_d_pC_per_N": 2.7, "largest_shear_d_pC_per_N": 4.7, "size_of_hydrostatic_d_pC_per_N": 0.0, "largest_longitudinal_g_mV_m_per_N": 5.8, "largest_thickness_coupling_k2_percent": 0.3, "largest_shear_thickness_coupling_k2_percent": 0.6, "largest_clamped_film_e31f_C_per_m2": 0.57, "largest_harvesting_figure_GPa": 0.7, "e_C_per_m2": {"e14": 0.57}, "d_pC_per_N": {"d14": 4.7}, "elastic_constants_GPa": {"C11": 205, "C12": 175, "C44": 122}}, "structure": {"cell": {"a": 6.117}, "sites": [["Ti", "4a", 0, 0, 0], ["Ir", "4c", 0.25, 0.25, 0.25], ["Zn", "4d", 0.75, 0.75, 0.75], ["Al", "4b", 0.5, 0.5, 0.5]], "relaxed_in": "r²SCAN", "starting_structure": "a calculated one from the Alexandria database"}, "ground_state": {"method": "r²SCAN", "program": "dft", "energy_above_hull_meV_per_atom": 0, "magnetic_order": "none"}, "notes_on_the_results": {"notes": ["The longitudinal e is largest in size along [111], at +0.65 C/m². Of that, +0.35 comes from the electrons with the atoms held, and +0.30 from the atoms' shifts, to which the vibration at 123 cm⁻¹ (60% Zn and 35% Ir, by kinetic energy) gives +0.58.", "A plate's most nearly longitudinal thickness vibration has a coupling k² of up to 0.3%, with the plate's normal along [111]. Along it, the static permittivity with the cell held is 51.8, and the stiffness against stretching is 347 GPa. A shear thickness vibration's k² is up to 0.6%, with the normal along [110]. Its motion is along (x, y, z) = (0.00, 0.00, 1.00), with an e of 0.57 C/m² in size and a stiffness at zero field of 122 GPa. The static permittivity along that normal is 51.8.", "In a film that its substrate holds in the plane, the transverse coefficient e₃₁,f, which is the charge on its faces for a stretch in the plane, is up to 0.57 C/m² in size, with the film's normal along [001]. With that normal, e₃₁,f is −0.57 C/m² for a stretch along (x, y, z) = (0.71, −0.71, 0.00), against +0.57 for one across that. Of the −0.57, −0.30 comes from the electrons with the atoms held, and −0.27 from the atoms' shifts, to which the vibration at 123 cm⁻¹ (60% Zn and 35% Ir, by kinetic energy) gives −0.50. The harvesting figure e₃₁,f²/ε is up to 0.70 GPa, with the normal along [001], where the film's relative permittivity is 51.8.", "In size, the largest longitudinal d is 2.7 pC/N, along [111]. The largest voltage coefficient g of a plate with electrodes on its faces, which is d over the free crystal's permittivity, both along its normal, is 5.8 mV m/N, along [111]. The largest shear coefficient of any cut is 4.7 pC/N in size, with the field along [001], and the shear in the plane normal to the field. The crystal isn't polar, so an equal pressure on all sides gives no polarisation."]}, "run_times": {"this_property": ["r²SCAN DFPT Γ-point phonons, permittivity and Born charges with their ground state (4 atoms, 7×7×7 k-mesh, further k-points of its own for the field's response): 21 s on 4 vCPUs (AMD EPYC).", "r²SCAN single point with Berry-phase polarisation, 3 runs (4 atoms, 8×8×8 k-mesh): 6 to 9 s each on 4 vCPUs (AMD EPYC), summing to 24 s.", "Together these used 3.0 vCPU-minutes."]}}